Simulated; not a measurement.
{"series": "O K edges: perfect cells of amorphous In–Ga–Zn oxide (In:Ga:Zn = 2:3:1)", "what_changes": "the cell, or the atom", "about": "These values are gathered from the members' own records, and the series may have further members that aren't given here. A pair of members is compared in the methods that have both. The methods disagree on it if two put it in opposite orders, each by more than any stated margin, and it's otherwise too close to tell if one is within that margin. Signs are counted likewise. A percentage is null where the mean size is within the margin. Agreement between methods doesn't show that they're right.", "quantities": [{"quantity": "the edge of an O drawn at random, in eV", "methods_and_checks": ["Plane-wave PAW DFT in VASP 6.6.1, with the potentials In_d, Ga_d_GW, Zn, O and H, at 450 eV, in a periodic amorphous cell of about 72 metal atoms, made self-consistent at the one k-point (¼, ¼, ¼). Each run begins with a rough one in PBEsol, which in a charged cell gives a BRMIX warning, as it starts from neutral atoms. Every run is a single point at a structure that r²SCAN relaxed in our DFT code, in a cell that a learned potential had quenched. The O K edge is the absorption of X-rays by one O's 1s electron, in the dipole approximation, as the mean of three polarisations. The cell is made self-consistent, without spin, with a whole 1s electron or half of one taken from that O and from the cell, in the meta-GGA r²SCAN or LAK. With that density held, the empty levels are found at four special k-points. A line's energy is its level, plus the cost in total energy of the whole hole in the same functional, plus one constant for each method, which puts crystalline ZnO's highest peak at 537.6 eV, the median of seven published spectra, which span 1.1 eV. Lines are Gaussians, 1 eV wide at half height, and there are no vibrations or excitations of a second electron. Everything is for 528 to 548 eV. The edge is where the cross-section first reaches 0.25 Mb, the mean energy is weighted by it, and a peak is a maximum that stands out by 3% of the highest. An initial-state shift is the depth of r²SCAN's 1s level with no hole, less the mean in the perfect cell. The O were drawn at random. In, Ga and Zn count as bonded to O within 2.65, 2.35 and 2.5 Å, and to H within 2.45, 2.2 and 2.25, and H to O within 1.3. At three sites in r²SCAN with a whole hole, a 3×3×3 mesh in place of the four k-points changed the cross-section by 1% on average, and moved the edge and peaks by at most 0.1 eV, though a faint peak can come or go. No larger cell was tried, and no second code has repeated a spectrum. Six measured peaks of crystalline β-Ga₂O₃, In₂O₃ and Mg(OH)₂ were compared with our nearest ones. On the scale that we had fixed beforehand, from the highest peaks of ZnO and MgO, r²SCAN's with a whole hole were 1.0 eV off on average, or 30% of the peaks' spacing, which misses our bar of 15%. That matched different peaks of MgO, so after seeing the spectra we set the scale here on ZnO alone. On it the miss is 0.5 eV (15%) with a whole hole in either functional, which is no fresh test. Half a hole does as well on the oxides, but gives no separate first peak in the hydroxide. The heights weren't checked, and we found no measured spectrum of a film like these or of a defect."], "members": [{"member": "cell 1, O 106 (In2Zn2)", "r²SCAN, whole hole": 531.81, "r²SCAN, half a hole": 531.65, "LAK, whole hole": 531.74}, {"member": "cell 1, O 117 (In2Zn2)", "r²SCAN, whole hole": 531.96, "r²SCAN, half a hole": 531.92, "LAK, whole hole": 531.99}, {"member": "cell 1, O 131 (InGa2Zn)", "r²SCAN, whole hole": 532.66, "r²SCAN, half a hole": 532.81, "LAK, whole hole": 532.61}, {"member": "cell 1, O 145 (InGaZn2)", "r²SCAN, whole hole": 531.81, "r²SCAN, half a hole": 531.73, "LAK, whole hole": 531.7}, {"member": "cell 1, O 161 (InGa2)", "r²SCAN, whole hole": 532.61, "r²SCAN, half a hole": 532.62, "LAK, whole hole": 532.58}, {"member": "cell 1, O 167 (InGa2Zn)", "r²SCAN, whole hole": 532.35, "r²SCAN, half a hole": 532.3, "LAK, whole hole": 532.3}, {"member": "cell 1, O 80 (Ga2Zn)", "r²SCAN, whole hole": 532.66, "r²SCAN, half a hole": 532.93, "LAK, whole hole": 532.61}, {"member": "cell 1, O 81 (Ga2Zn2)", "r²SCAN, whole hole": 532.33, "r²SCAN, half a hole": 532.5, "LAK, whole hole": 532.25}, {"member": "cell 2, O 104 (In2Ga2)", "r²SCAN, whole hole": 532.63, "r²SCAN, half a hole": 532.61, "LAK, whole hole": 532.57}, {"member": "cell 2, O 109 (GaZn3)", "r²SCAN, whole hole": 532.72, "r²SCAN, half a hole": 532.95, "LAK, whole hole": 532.62}, {"member": "cell 2, O 111 (Ga2Zn)", "r²SCAN, whole hole": 532.35, "r²SCAN, half a hole": 532.49, "LAK, whole hole": 532.31}, {"member": "cell 2, O 135 (In3Ga)", "r²SCAN, whole hole": 531.84, "r²SCAN, half a hole": 531.68, "LAK, whole hole": 531.8}, {"member": "cell 2, O 136 (Ga2Zn)", "r²SCAN, whole hole": 532.81, "r²SCAN, half a hole": 532.89, "LAK, whole hole": 532.76}, {"member": "cell 2, O 147 (In4)", "r²SCAN, whole hole": 531.92, "r²SCAN, half a hole": 531.78, "LAK, whole hole": 531.9}, {"member": "cell 2, O 86 (In2Ga)", "r²SCAN, whole hole": 531.38, "r²SCAN, half a hole": 531.3, "LAK, whole hole": 531.37}, {"member": "cell 2, O 87 (InGaZn)", "r²SCAN, whole hole": 532.2, "r²SCAN, half a hole": 532.07, "LAK, whole hole": 532.19}, {"member": "cell 3, O 118 (InGa2)", "r²SCAN, whole hole": 532.55, "r²SCAN, half a hole": 532.52, "LAK, whole hole": 532.52}, {"member": "cell 3, O 131 (In2GaZn)", "r²SCAN, whole hole": 532.48, "r²SCAN, half a hole": 532.38, "LAK, whole hole": 532.45}, {"member": "cell 3, O 143 (In2Zn)", "r²SCAN, whole hole": 530.45, "r²SCAN, half a hole": 530.44, "LAK, whole hole": 530.43}, {"member": "cell 3, O 144 (In2Ga)", "r²SCAN, whole hole": 531.82, "r²SCAN, half a hole": 531.69, "LAK, whole hole": 531.81}, {"member": "cell 3, O 155 (In2GaZn)", "r²SCAN, whole hole": 531.85, "r²SCAN, half a hole": 531.77, "LAK, whole hole": 531.79}, {"member": "cell 3, O 163 (InGa2)", "r²SCAN, whole hole": 532.48, "r²SCAN, half a hole": 532.57, "LAK, whole hole": 532.44}, {"member": "cell 3, O 78 (Ga2Zn)", "r²SCAN, whole hole": 532.46, "r²SCAN, half a hole": 532.54, "LAK, whole hole": 532.43}, {"member": "cell 3, O 82 (Ga3)", "r²SCAN, whole hole": 532.79, "r²SCAN, half a hole": 532.95, "LAK, whole hole": 532.72}, {"member": "cell 4, O 103 (InGa2)", "r²SCAN, whole hole": 532.19, "r²SCAN, half a hole": 532.15, "LAK, whole hole": 532.16}, {"member": "cell 4, O 146 (In2Ga2)", "r²SCAN, whole hole": 532.32, "r²SCAN, half a hole": 532.24, "LAK, whole hole": 532.23}, {"member": "cell 4, O 147 (In2GaZn)", "r²SCAN, whole hole": 531.6, "r²SCAN, half a hole": 531.59, "LAK, whole hole": 531.49}, {"member": "cell 4, O 77 (In2GaZn)", "r²SCAN, whole hole": 531.98, "r²SCAN, half a hole": 531.86, "LAK, whole hole": 531.98}, {"member": "cell 4, O 84 (InGa2)", "r²SCAN, whole hole": 532.08, "r²SCAN, half a hole": 532.01, "LAK, whole hole": 532.05}, {"member": "cell 4, O 97 (In3Ga)", "r²SCAN, whole hole": 531.85, "r²SCAN, half a hole": 531.76, "LAK, whole hole": 531.85}, {"member": "cell 4, O 98 (Ga3)", "r²SCAN, whole hole": 533.42, "r²SCAN, half a hole": 533.61, "LAK, whole hole": 533.35}, {"member": "cell 4, O 99 (InGa2)", "r²SCAN, whole hole": 532.67, "r²SCAN, half a hole": 532.57, "LAK, whole hole": 532.64}, {"member": "cell 5, O 103 (Ga2)", "r²SCAN, whole hole": 531.96, "r²SCAN, half a hole": 532.06, "LAK, whole hole": 531.91}, {"member": "cell 5, O 128 (Ga2Zn)", "r²SCAN, whole hole": 532.37, "r²SCAN, half a hole": 532.43, "LAK, whole hole": 532.29}, {"member": "cell 5, O 146 (InGa2)", "r²SCAN, whole hole": 531.98, "r²SCAN, half a hole": 532.06, "LAK, whole hole": 531.94}, {"member": "cell 5, O 156 (Ga2Zn)", "r²SCAN, whole hole": 532.45, "r²SCAN, half a hole": 532.55, "LAK, whole hole": 532.38}, {"member": "cell 5, O 162 (In2Ga)", "r²SCAN, whole hole": 531.79, "r²SCAN, half a hole": 531.73, "LAK, whole hole": 531.73}, {"member": "cell 5, O 170 (In2Ga)", "r²SCAN, whole hole": 531.96, "r²SCAN, half a hole": 531.91, "LAK, whole hole": 531.92}, {"member": "cell 5, O 90 (Ga2Zn2)", "r²SCAN, whole hole": 532.8, "r²SCAN, half a hole": 532.82, "LAK, whole hole": 532.7}, {"member": "cell 5, O 98 (In3)", "r²SCAN, whole hole": 531.22, "r²SCAN, half a hole": 531.1, "LAK, whole hole": 531.15}, {"member": "cell 6, O 103 (InGa2)", "r²SCAN, whole hole": 531.72, "r²SCAN, half a hole": 531.66, "LAK, whole hole": 531.69}, {"member": "cell 6, O 104 (In2Ga)", "r²SCAN, whole hole": 532.24, "r²SCAN, half a hole": 532.34, "LAK, whole hole": 532.26}, {"member": "cell 6, O 145 (InGa2Zn)", "r²SCAN, whole hole": 532.95, "r²SCAN, half a hole": 533.06, "LAK, whole hole": 532.94}, {"member": "cell 6, O 161 (InGa2)", "r²SCAN, whole hole": 532.56, "r²SCAN, half a hole": 532.6, "LAK, whole hole": 532.57}, {"member": "cell 6, O 172 (In2GaZn)", "r²SCAN, whole hole": 532.0, "r²SCAN, half a hole": 531.83, "LAK, whole hole": 531.93}, {"member": "cell 6, O 75 (In2Ga)", "r²SCAN, whole hole": 531.74, "r²SCAN, half a hole": 531.68, "LAK, whole hole": 531.63}, {"member": "cell 6, O 92 (InGa2)", "r²SCAN, whole hole": 532.6, "r²SCAN, half a hole": 532.58, "LAK, whole hole": 532.52}, {"member": "cell 6, O 97 (InGa3)", "r²SCAN, whole hole": 532.99, "r²SCAN, half a hole": 532.94, "LAK, whole hole": 533.0}, {"member": "cell 7, O 107 (In3)", "r²SCAN, whole hole": 531.61, "r²SCAN, half a hole": 531.62, "LAK, whole hole": 531.59}, {"member": "cell 7, O 117 (In2GaZn)", "r²SCAN, whole hole": 532.02, "r²SCAN, half a hole": 531.95, "LAK, whole hole": 531.97}, {"member": "cell 7, O 171 (InGa2)", "r²SCAN, whole hole": 532.72, "r²SCAN, half a hole": 532.81, "LAK, whole hole": 532.7}, {"member": "cell 7, O 172 (In2Ga2)", "r²SCAN, whole hole": 532.09, "r²SCAN, half a hole": 531.92, "LAK, whole hole": 532.02}, {"member": "cell 7, O 72 (InGaZn)", "r²SCAN, whole hole": 532.22, "r²SCAN, half a hole": 532.12, "LAK, whole hole": 532.16}, {"member": "cell 7, O 80 (InGa2Zn)", "r²SCAN, whole hole": 532.48, "r²SCAN, half a hole": 532.72, "LAK, whole hole": 532.44}, {"member": "cell 7, O 92 (InGa2)", "r²SCAN, whole hole": 531.87, "r²SCAN, half a hole": 531.83, "LAK, whole hole": 531.81}, {"member": "cell 7, O 99 (Ga2Zn)", "r²SCAN, whole hole": 532.14, "r²SCAN, half a hole": 532.27, "LAK, whole hole": 532.14}, {"member": "cell 8, O 130 (Ga3)", "r²SCAN, whole hole": 533.09, "r²SCAN, half a hole": 533.27, "LAK, whole hole": 533.11}, {"member": "cell 8, O 165 (Ga2Zn2)", "r²SCAN, whole hole": 533.15, "r²SCAN, half a hole": 533.22, "LAK, whole hole": 533.06}, {"member": "cell 8, O 74 (InGaZn)", "r²SCAN, whole hole": 532.12, "r²SCAN, half a hole": 532.2, "LAK, whole hole": 532.07}, {"member": "cell 8, O 78 (InGa2)", "r²SCAN, whole hole": 532.32, "r²SCAN, half a hole": 532.2, "LAK, whole hole": 532.31}, {"member": "cell 8, O 85 (In2Ga)", "r²SCAN, whole hole": 532.04, "r²SCAN, half a hole": 532.18, "LAK, whole hole": 532.0}, {"member": "cell 8, O 87 (Ga3)", "r²SCAN, whole hole": 533.12, "r²SCAN, half a hole": 533.25, "LAK, whole hole": 533.11}, {"member": "cell 8, O 98 (In2Ga)", "r²SCAN, whole hole": 532.15, "r²SCAN, half a hole": 532.13, "LAK, whole hole": 532.13}, {"member": "cell 8, O 99 (In2Ga)", "r²SCAN, whole hole": 531.97, "r²SCAN, half a hole": 531.97, "LAK, whole hole": 531.86}], "agreement": {"margin": 0.1, "all methods": {"on_each_member's_sign": {"agree": 64, "disagree": 0}, "on_each_pair's_order": {"agree": 1653, "disagree": 12, "too_close_to_tell": 351}}, "r²SCAN, half a hole against r²SCAN, whole hole": {"on_each_member's_sign": {"agree": 64, "disagree": 0}, "on_each_pair's_order": {"agree": 1683, "disagree": 9, "too_close_to_tell": 324}, "mean_difference": 0.00656, "mean_absolute_difference_as_percent_of_the_mean_size": 0.0, "mean_absolute_difference_in_changes_between_members_as_percent_of_their_mean_size": 23.1}, "LAK, whole hole against r²SCAN, whole hole": {"on_each_member's_sign": {"agree": 64, "disagree": 0}, "on_each_pair's_order": {"agree": 1747, "disagree": 0, "too_close_to_tell": 269}, "mean_difference": -0.0436, "mean_absolute_difference_as_percent_of_the_mean_size": 0.0, "mean_absolute_difference_in_changes_between_members_as_percent_of_their_mean_size": 7.1}}}, {"quantity": "the mean energy of an O drawn at random, in eV", "methods_and_checks": ["Plane-wave PAW DFT in VASP 6.6.1, with the potentials In_d, Ga_d_GW, Zn, O and H, at 450 eV, in a periodic amorphous cell of about 72 metal atoms, made self-consistent at the one k-point (¼, ¼, ¼). Each run begins with a rough one in PBEsol, which in a charged cell gives a BRMIX warning, as it starts from neutral atoms. Every run is a single point at a structure that r²SCAN relaxed in our DFT code, in a cell that a learned potential had quenched. The O K edge is the absorption of X-rays by one O's 1s electron, in the dipole approximation, as the mean of three polarisations. The cell is made self-consistent, without spin, with a whole 1s electron or half of one taken from that O and from the cell, in the meta-GGA r²SCAN or LAK. With that density held, the empty levels are found at four special k-points. A line's energy is its level, plus the cost in total energy of the whole hole in the same functional, plus one constant for each method, which puts crystalline ZnO's highest peak at 537.6 eV, the median of seven published spectra, which span 1.1 eV. Lines are Gaussians, 1 eV wide at half height, and there are no vibrations or excitations of a second electron. Everything is for 528 to 548 eV. The edge is where the cross-section first reaches 0.25 Mb, the mean energy is weighted by it, and a peak is a maximum that stands out by 3% of the highest. An initial-state shift is the depth of r²SCAN's 1s level with no hole, less the mean in the perfect cell. The O were drawn at random. In, Ga and Zn count as bonded to O within 2.65, 2.35 and 2.5 Å, and to H within 2.45, 2.2 and 2.25, and H to O within 1.3. At three sites in r²SCAN with a whole hole, a 3×3×3 mesh in place of the four k-points changed the cross-section by 1% on average, and moved the edge and peaks by at most 0.1 eV, though a faint peak can come or go. No larger cell was tried, and no second code has repeated a spectrum. Six measured peaks of crystalline β-Ga₂O₃, In₂O₃ and Mg(OH)₂ were compared with our nearest ones. On the scale that we had fixed beforehand, from the highest peaks of ZnO and MgO, r²SCAN's with a whole hole were 1.0 eV off on average, or 30% of the peaks' spacing, which misses our bar of 15%. That matched different peaks of MgO, so after seeing the spectra we set the scale here on ZnO alone. On it the miss is 0.5 eV (15%) with a whole hole in either functional, which is no fresh test. Half a hole does as well on the oxides, but gives no separate first peak in the hydroxide. The heights weren't checked, and we found no measured spectrum of a film like these or of a defect."], "members": [{"member": "cell 1, O 106 (In2Zn2)", "r²SCAN, whole hole": 538.62, "r²SCAN, half a hole": 538.78, "LAK, whole hole": 538.58}, {"member": "cell 1, O 117 (In2Zn2)", "r²SCAN, whole hole": 538.69, "r²SCAN, half a hole": 539.04, "LAK, whole hole": 538.67}, {"member": "cell 1, O 131 (InGa2Zn)", "r²SCAN, whole hole": 538.5, "r²SCAN, half a hole": 538.99, "LAK, whole hole": 538.47}, {"member": "cell 1, O 145 (InGaZn2)", "r²SCAN, whole hole": 538.53, "r²SCAN, half a hole": 538.74, "LAK, whole hole": 538.49}, {"member": "cell 1, O 161 (InGa2)", "r²SCAN, whole hole": 538.54, "r²SCAN, half a hole": 539.0, "LAK, whole hole": 538.52}, {"member": "cell 1, O 167 (InGa2Zn)", "r²SCAN, whole hole": 538.8, "r²SCAN, half a hole": 539.03, "LAK, whole hole": 538.76}, {"member": "cell 1, O 80 (Ga2Zn)", "r²SCAN, whole hole": 538.5, "r²SCAN, half a hole": 538.95, "LAK, whole hole": 538.45}, {"member": "cell 1, O 81 (Ga2Zn2)", "r²SCAN, whole hole": 538.86, "r²SCAN, half a hole": 539.25, "LAK, whole hole": 538.85}, {"member": "cell 2, O 104 (In2Ga2)", "r²SCAN, whole hole": 538.69, "r²SCAN, half a hole": 538.96, "LAK, whole hole": 538.67}, {"member": "cell 2, O 109 (GaZn3)", "r²SCAN, whole hole": 538.37, "r²SCAN, half a hole": 538.76, "LAK, whole hole": 538.31}, {"member": "cell 2, O 111 (Ga2Zn)", "r²SCAN, whole hole": 538.51, "r²SCAN, half a hole": 538.9, "LAK, whole hole": 538.49}, {"member": "cell 2, O 135 (In3Ga)", "r²SCAN, whole hole": 538.62, "r²SCAN, half a hole": 538.8, "LAK, whole hole": 538.61}, {"member": "cell 2, O 136 (Ga2Zn)", "r²SCAN, whole hole": 538.86, "r²SCAN, half a hole": 539.34, "LAK, whole hole": 538.82}, {"member": "cell 2, O 147 (In4)", "r²SCAN, whole hole": 538.18, "r²SCAN, half a hole": 538.4, "LAK, whole hole": 538.18}, {"member": "cell 2, O 86 (In2Ga)", "r²SCAN, whole hole": 538.61, "r²SCAN, half a hole": 538.84, "LAK, whole hole": 538.59}, {"member": "cell 2, O 87 (InGaZn)", "r²SCAN, whole hole": 538.38, "r²SCAN, half a hole": 538.64, "LAK, whole hole": 538.31}, {"member": "cell 3, O 118 (InGa2)", "r²SCAN, whole hole": 538.68, "r²SCAN, half a hole": 539.12, "LAK, whole hole": 538.64}, {"member": "cell 3, O 131 (In2GaZn)", "r²SCAN, whole hole": 538.67, "r²SCAN, half a hole": 539.04, "LAK, whole hole": 538.66}, {"member": "cell 3, O 143 (In2Zn)", "r²SCAN, whole hole": 538.47, "r²SCAN, half a hole": 538.58, "LAK, whole hole": 538.4}, {"member": "cell 3, O 144 (In2Ga)", "r²SCAN, whole hole": 538.56, "r²SCAN, half a hole": 538.77, "LAK, whole hole": 538.54}, {"member": "cell 3, O 155 (In2GaZn)", "r²SCAN, whole hole": 538.31, "r²SCAN, half a hole": 538.63, "LAK, whole hole": 538.3}, {"member": "cell 3, O 163 (InGa2)", "r²SCAN, whole hole": 538.6, "r²SCAN, half a hole": 539.02, "LAK, whole hole": 538.57}, {"member": "cell 3, O 78 (Ga2Zn)", "r²SCAN, whole hole": 538.82, "r²SCAN, half a hole": 539.28, "LAK, whole hole": 538.8}, {"member": "cell 3, O 82 (Ga3)", "r²SCAN, whole hole": 538.86, "r²SCAN, half a hole": 539.31, "LAK, whole hole": 538.82}, {"member": "cell 4, O 103 (InGa2)", "r²SCAN, whole hole": 538.65, "r²SCAN, half a hole": 539.04, "LAK, whole hole": 538.63}, {"member": "cell 4, O 146 (In2Ga2)", "r²SCAN, whole hole": 538.59, "r²SCAN, half a hole": 538.89, "LAK, whole hole": 538.57}, {"member": "cell 4, O 147 (In2GaZn)", "r²SCAN, whole hole": 538.47, "r²SCAN, half a hole": 538.75, "LAK, whole hole": 538.42}, {"member": "cell 4, O 77 (In2GaZn)", "r²SCAN, whole hole": 538.31, "r²SCAN, half a hole": 538.58, "LAK, whole hole": 538.32}, {"member": "cell 4, O 84 (InGa2)", "r²SCAN, whole hole": 538.58, "r²SCAN, half a hole": 538.9, "LAK, whole hole": 538.55}, {"member": "cell 4, O 97 (In3Ga)", "r²SCAN, whole hole": 538.54, "r²SCAN, half a hole": 538.8, "LAK, whole hole": 538.55}, {"member": "cell 4, O 98 (Ga3)", "r²SCAN, whole hole": 538.56, "r²SCAN, half a hole": 539.13, "LAK, whole hole": 538.52}, {"member": "cell 4, O 99 (InGa2)", "r²SCAN, whole hole": 538.92, "r²SCAN, half a hole": 539.3, "LAK, whole hole": 538.85}, {"member": "cell 5, O 103 (Ga2)", "r²SCAN, whole hole": 538.34, "r²SCAN, half a hole": 538.6, "LAK, whole hole": 538.32}, {"member": "cell 5, O 128 (Ga2Zn)", "r²SCAN, whole hole": 538.91, "r²SCAN, half a hole": 539.29, "LAK, whole hole": 538.86}, {"member": "cell 5, O 146 (InGa2)", "r²SCAN, whole hole": 538.38, "r²SCAN, half a hole": 538.68, "LAK, whole hole": 538.35}, {"member": "cell 5, O 156 (Ga2Zn)", "r²SCAN, whole hole": 538.66, "r²SCAN, half a hole": 539.14, "LAK, whole hole": 538.63}, {"member": "cell 5, O 162 (In2Ga)", "r²SCAN, whole hole": 538.6, "r²SCAN, half a hole": 538.93, "LAK, whole hole": 538.56}, {"member": "cell 5, O 170 (In2Ga)", "r²SCAN, whole hole": 538.5, "r²SCAN, half a hole": 538.81, "LAK, whole hole": 538.47}, {"member": "cell 5, O 90 (Ga2Zn2)", "r²SCAN, whole hole": 539.11, "r²SCAN, half a hole": 539.5, "LAK, whole hole": 539.07}, {"member": "cell 5, O 98 (In3)", "r²SCAN, whole hole": 538.29, "r²SCAN, half a hole": 538.48, "LAK, whole hole": 538.28}, {"member": "cell 6, O 103 (InGa2)", "r²SCAN, whole hole": 538.2, "r²SCAN, half a hole": 538.4, "LAK, whole hole": 538.16}, {"member": "cell 6, O 104 (In2Ga)", "r²SCAN, whole hole": 538.25, "r²SCAN, half a hole": 538.63, "LAK, whole hole": 538.24}, {"member": "cell 6, O 145 (InGa2Zn)", "r²SCAN, whole hole": 538.55, "r²SCAN, half a hole": 538.94, "LAK, whole hole": 538.53}, {"member": "cell 6, O 161 (InGa2)", "r²SCAN, whole hole": 538.92, "r²SCAN, half a hole": 539.35, "LAK, whole hole": 538.95}, {"member": "cell 6, O 172 (In2GaZn)", "r²SCAN, whole hole": 538.5, "r²SCAN, half a hole": 538.73, "LAK, whole hole": 538.49}, {"member": "cell 6, O 75 (In2Ga)", "r²SCAN, whole hole": 538.63, "r²SCAN, half a hole": 538.86, "LAK, whole hole": 538.58}, {"member": "cell 6, O 92 (InGa2)", "r²SCAN, whole hole": 538.21, "r²SCAN, half a hole": 538.66, "LAK, whole hole": 538.15}, {"member": "cell 6, O 97 (InGa3)", "r²SCAN, whole hole": 538.63, "r²SCAN, half a hole": 538.99, "LAK, whole hole": 538.62}, {"member": "cell 7, O 107 (In3)", "r²SCAN, whole hole": 538.45, "r²SCAN, half a hole": 538.54, "LAK, whole hole": 538.44}, {"member": "cell 7, O 117 (In2GaZn)", "r²SCAN, whole hole": 538.28, "r²SCAN, half a hole": 538.59, "LAK, whole hole": 538.26}, {"member": "cell 7, O 171 (InGa2)", "r²SCAN, whole hole": 538.61, "r²SCAN, half a hole": 539.06, "LAK, whole hole": 538.59}, {"member": "cell 7, O 172 (In2Ga2)", "r²SCAN, whole hole": 538.6, "r²SCAN, half a hole": 538.8, "LAK, whole hole": 538.59}, {"member": "cell 7, O 72 (InGaZn)", "r²SCAN, whole hole": 538.52, "r²SCAN, half a hole": 538.88, "LAK, whole hole": 538.46}, {"member": "cell 7, O 80 (InGa2Zn)", "r²SCAN, whole hole": 538.12, "r²SCAN, half a hole": 538.49, "LAK, whole hole": 538.1}, {"member": "cell 7, O 92 (InGa2)", "r²SCAN, whole hole": 538.72, "r²SCAN, half a hole": 538.98, "LAK, whole hole": 538.69}, {"member": "cell 7, O 99 (Ga2Zn)", "r²SCAN, whole hole": 538.57, "r²SCAN, half a hole": 538.97, "LAK, whole hole": 538.57}, {"member": "cell 8, O 130 (Ga3)", "r²SCAN, whole hole": 538.99, "r²SCAN, half a hole": 539.53, "LAK, whole hole": 539.01}, {"member": "cell 8, O 165 (Ga2Zn2)", "r²SCAN, whole hole": 538.66, "r²SCAN, half a hole": 539.13, "LAK, whole hole": 538.61}, {"member": "cell 8, O 74 (InGaZn)", "r²SCAN, whole hole": 538.4, "r²SCAN, half a hole": 538.66, "LAK, whole hole": 538.38}, {"member": "cell 8, O 78 (InGa2)", "r²SCAN, whole hole": 538.72, "r²SCAN, half a hole": 539.12, "LAK, whole hole": 538.73}, {"member": "cell 8, O 85 (In2Ga)", "r²SCAN, whole hole": 538.47, "r²SCAN, half a hole": 538.8, "LAK, whole hole": 538.43}, {"member": "cell 8, O 87 (Ga3)", "r²SCAN, whole hole": 538.84, "r²SCAN, half a hole": 539.29, "LAK, whole hole": 538.8}, {"member": "cell 8, O 98 (In2Ga)", "r²SCAN, whole hole": 538.27, "r²SCAN, half a hole": 538.59, "LAK, whole hole": 538.25}, {"member": "cell 8, O 99 (In2Ga)", "r²SCAN, whole hole": 538.66, "r²SCAN, half a hole": 538.93, "LAK, whole hole": 538.63}], "agreement": {"margin": 0.1, "all methods": {"on_each_member's_sign": {"agree": 64, "disagree": 0}, "on_each_pair's_order": {"agree": 1254, "disagree": 17, "too_close_to_tell": 745}}, "r²SCAN, half a hole against r²SCAN, whole hole": {"on_each_member's_sign": {"agree": 64, "disagree": 0}, "on_each_pair's_order": {"agree": 1282, "disagree": 12, "too_close_to_tell": 722}, "mean_difference": 0.336, "mean_absolute_difference_as_percent_of_the_mean_size": 0.1, "mean_absolute_difference_in_changes_between_members_as_percent_of_their_mean_size": 50.9}, "LAK, whole hole against r²SCAN, whole hole": {"on_each_member's_sign": {"agree": 64, "disagree": 0}, "on_each_pair's_order": {"agree": 1391, "disagree": 0, "too_close_to_tell": 625}, "mean_difference": -0.0266, "mean_absolute_difference_as_percent_of_the_mean_size": 0.0, "mean_absolute_difference_in_changes_between_members_as_percent_of_their_mean_size": 9.9}}}]}